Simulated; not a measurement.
{"formula": "Rh2InSn", "space_group": "P4/mmm", "property": "Bader charges", "method": {"name": "r²SCAN, with Bader's analysis of the density", "program": "our DFT code", "known_error": "In our tests on over 100 crystals, our DFT code's and VASP's mean charges of an element differed by 0.01 e in the median, and by about 0.3 e at most, in perchlorates, where our DFT code's match a calculation with all the electrons."}, "notes": ["A Bader charge is not an oxidation state: in a salt it's usually smaller, and in an alloy it also counts how the atoms share the space.", "Our own script averages the atoms' charges, and gives any maximum of the density on a bond between two like atoms of a non-metal or metalloid to those atoms.", "Electrons between the atoms, as in an electride, count as an atom's unless the density has a maximum there.", "The values leave out spin–orbit coupling."], "values": {"mean_charges_e": {"Rh": -0.67, "In": 0.72, "Sn": 0.62}, "mean_basin_volumes_Å3": {"Rh": 17.8, "In": 14.8, "Sn": 16.3}}, "structure": {"cell": {"a": 4.373, "c": 3.486}, "sites": [["Rh", "2e", 0, 0.5, 0.5], ["In", "1a", 0, 0, 0], ["Sn", "1c", 0.5, 0.5, 0]], "relaxed_in": "r²SCAN", "starting_structure": "a calculated one from the Alexandria database"}, "ground_state": {"method": "r²SCAN", "program": "our DFT code", "energy_above_hull_meV_per_atom": 83, "magnetic_order": "none"}, "run_times": {"this_property": ["Our DFT code, r²SCAN single point with Bader charges (4 atoms, 3,146 k-points): 39 s on 4 vCPUs (Intel Xeon)."]}}